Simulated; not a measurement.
{"material": "amorphous Tb₂O₃ on GaN", "family": "amorphous insulators on GaN and silicon carbide", "design": {"channel": "GaN", "host": "Tb", "guest": null, "share": 0.5, "nitrogen": 0}, "what": "one cell of amorphous Tb₂O₃", "formula": "Tb38O57", "method": "Quenched from the melt with the learned potential PET-MAD, which also gave the vibrations, and relaxed with its cell in r²SCAN (our DFT code). The gap with vibrations is from one snapshot, so its difference from the gap at rest is noisy. A gap is at Γ. It passes over one filled level for every 20 anions, and up to as many empty ones that are spread over fewer than ten atoms. The optical permittivity is from r²SCAN in VASP.", "check_against_measurements": {"summary": "Barriers for holes were compared with 18 photoemission values from three groups, mostly of simple oxides on GaN. A change of insulator within one group's values was 0.63 eV off, against 1.03 eV for predicting no change, but among the metal oxides alone it was hardly better than predicting no change. Barriers for electrons failed the same check (1.6 eV off, no better than no change), and oxynitrides, the interface's own dipole and the other properties are unchecked.", "properties": {"barrier for holes": {"bar": "missed, with an error in a change of 0.63 eV, where 0.5 was allowed and predicting no change gives 1.03", "least_change_taken_as_resolved": "0.65 eV"}}, "failed": {"barrier for electrons": "an error in a change of 1.63 eV, against a bar of 0.50 and 1.60 for predicting no change"}}, "known_limit": "Against 12 measured cases on GaN and SiC, ten of this method's conduction edges were within about 0.8 eV, as often high as low. MgO's was about 3 eV too low, and that of an oxide of Al and Ti 1.5 eV too high. So a change in the barrier for electrons between insulators was no better than predicting none. Where our DFT code holds a lanthanide's 4f shell in the core, it uses pslibrary's PAW files with an added f projector. That projector was set by agreement with VASP, so a repeat in VASP isn't wholly independent.", "caveats": ["The learned potential treated Tb as Y. DFT has Tb with its 4f shell in the core, so the edges leave out any 4f levels.", "By our own rule, a cell is partly crystallised if its cations' strongest Bragg peak is over half a perfect crystal's. Glassy ones have 0.15 to 0.4 of it, and some lie between.", "The hybrid's gaps of these glasses can miss those of real films by about 2 eV either way. Silica's is 9.9 eV against a measured 8.9 (Afanas'ev and Stesmans, 2000), and MgO's barriers on GaN are 2.3 eV for holes and 0.1 for electrons, against a measured 1.2 and 2.8 (Supardan and colleagues, 2019)."], "quench_ps": 13.8, "partly_crystallised": false, "density_g_cm3": 7.866, "optical_permittivity_zz": 3.862, "gap_ev": {"r2scan": 3.909, "hse06": 4.887, "dielectric_dependent_pbe0": 5.698, "dielectric_dependent_pbe0_with_vibrations": 5.532}, "cations": {"Tb": {"anions_around": 6.079, "median_bond_angstrom": 2.291}}, "largest_force_left_ev_angstrom": 0.032, "structure_from_learned_potential": {"lattice_angstrom": [[11.309, 0.0, 0.0], [0.0, 11.309, 0.0], [0.0, 0.0, 11.309]], "sites_fractional": [["Tb", 0.7448, 0.1055, 0.0388], ["O", 0.9286, 0.108, 0.3644], ["Tb", 0.2272, 0.0536, 0.7968], ["Tb", 0.2979, 0.2834, 0.6159], ["O", 0.3155, 0.5977, 0.7383], ["Tb", 0.9967, 0.6365, 0.3541], ["Tb", 0.1868, 0.584, 0.5899], ["O", 0.8693, 0.8122, 0.8287], ["O", 0.5566, 0.7866, 0.1654], ["Tb", 0.9902, 0.243, 0.8612], ["O", 0.0965, 0.0993, 0.9451], ["O", 0.3845, 0.3147, 0.0323], ["O", 0.2962, 0.6934, 0.4532], ["Tb", 0.283, 0.4491, 0.135], ["O", 0.3921, 0.3769, 0.7723], ["Tb", 0.2274, 0.4396, 0.8566], ["O", 0.0326, 0.7891, 0.4605], ["Tb", 0.7516, 0.0491, 0.3853], ["O", 0.4616, 0.7863, 0.9125], ["O", 0.1372, 0.1008, 0.2116], ["O", 0.3205, 0.8126, 0.1529], ["Tb", 0.2447, 0.1723, 0.0681], ["O", 0.3271, 0.903, 0.6935], ["Tb", 0.499, 0.5476, 0.7531], ["Tb", 0.1376, 0.3741, 0.3698], ["Tb", 0.4773, 0.2287, 0.865], ["O", 0.5397, 0.4902, 0.5722], ["Tb", 0.7236, 0.4091, 0.9582], ["O", 0.5768, 0.6835, 0.3954], ["O", 0.57, 0.3774, 0.3364], ["O", 0.1438, 0.9942, 0.4247], ["Tb", 0.4529, 0.9383, 0.0584], ["O", 0.0847, 0.9795, 0.673], ["O", 0.873, 0.6317, 0.63], ["Tb", 0.5163, 0.2526, 0.1882], ["O", 0.4084, 0.5695, 0.2209], ["O", 0.6173, 0.9738, 0.7232], ["O", 0.8691, 0.4482, 0.8332], ["Tb", 0.1596, 0.7172, 0.09], ["Tb", 0.7139, 0.7296, 0.2566], ["O", 0.0145, 0.7637, 0.2042], ["O", 0.1131, 0.7358, 0.6951], ["Tb", 0.4399, 0.5172, 0.4045], ["O", 0.5773, 0.5337, 0.9328], ["O", 0.1617, 0.2263, 0.4855], ["Tb", 0.6974, 0.6096, 0.5402], ["O", 0.7798, 0.4942, 0.1255], ["O", 0.3842, 0.9396, 0.4358], ["Tb", 0.2895, 0.1087, 0.3565], ["O", 0.8023, 0.8751, 0.3286], ["O", 0.4196, 0.1964, 0.4897], ["O", 0.7089, 0.1778, 0.2337], ["Tb", 0.414, 0.7833, 0.3206], ["O", 0.2924, 0.5881, 0.9888], ["O", 0.9588, 0.3576, 0.2709], ["O", 0.763, 0.4043, 0.508], ["O", 0.2893, 0.3017, 0.2593], ["Tb", 0.9415, 0.832, 0.6326], ["O", 0.6456, 0.1179, 0.5263], ["Tb", 0.4725, 0.6481, 0.0505], ["O", 0.8841, 0.2796, 0.0308], ["O", 0.0421, 0.4963, 0.4846], ["O", 0.3578, 0.0704, 0.9466], ["O", 0.173, 0.2474, 0.7704], ["Tb", 0.9659, 0.1797, 0.1878], ["Tb", 0.9786, 0.4567, 0.0918], ["O", 0.6329, 0.2657, 0.7389], ["Tb", 0.4753, 0.0205, 0.5966], ["Tb", 0.5943, 0.3029, 0.543], ["O", 0.6234, 0.6894, 0.7021], ["Tb", 0.9176, 0.4264, 0.627], ["O", 0.8548, 0.0876, 0.8707], ["Tb", 0.2148, 0.8616, 0.5375], ["Tb", 0.0056, 0.9277, 0.3003], ["O", 0.0875, 0.4836, 0.7323], ["O", 0.8097, 0.5941, 0.3573], ["Tb", 0.0187, 0.1092, 0.5443], ["O", 0.2862, 0.4413, 0.4944], ["O", 0.8548, 0.9933, 0.569], ["O", 0.1241, 0.5324, 0.2234], ["O", 0.9046, 0.0064, 0.1164], ["O", 0.6318, 0.9641, 0.99], ["O", 0.1478, 0.8439, 0.9402], ["Tb", 0.7555, 0.1091, 0.6998], ["O", 0.4137, 0.0897, 0.1919], ["O", 0.0389, 0.6006, 0.9837], ["O", 0.3851, 0.1372, 0.7157], ["Tb", 0.9767, 0.944, 0.9451], ["Tb", 0.9631, 0.627, 0.8152], ["Tb", 0.2812, 0.7661, 0.8209], ["O", 0.6164, 0.2516, 0.0113], ["Tb", 0.6501, 0.832, 0.8339], ["O", 0.9222, 0.2344, 0.6684], ["O", 0.1331, 0.3498, 0.0177], ["Tb", 0.7679, 0.4052, 0.306]]}, "structure_after_r2scan": {"lattice_angstrom": [[11.338, -0.071, 0.092], [-0.071, 11.46, -0.299], [0.092, -0.299, 11.303]], "sites_fractional": [["Tb", 0.7446, 0.1133, 0.04], ["O", 0.9257, 0.1012, 0.3645], ["Tb", 0.2253, 0.0594, 0.7888], ["Tb", 0.2987, 0.2871, 0.62], ["O", 0.3098, 0.6039, 0.7407], ["Tb", 0.999, 0.6175, 0.356], ["Tb", 0.1855, 0.5852, 0.5872], ["O", 0.8649, 0.8125, 0.8298], ["O", 0.5642, 0.7904, 0.1682], ["Tb", 0.9873, 0.2407, 0.8611], ["O", 0.0953, 0.0997, 0.9459], ["O", 0.3869, 0.3085, 0.0385], ["O", 0.2873, 0.691, 0.4481], ["Tb", 0.2913, 0.4571, 0.1322], ["O", 0.387, 0.382, 0.7843], ["Tb", 0.2135, 0.4549, 0.8586], ["O", 0.0255, 0.7816, 0.4587], ["Tb", 0.7454, 0.0459, 0.377], ["O", 0.4597, 0.79, 0.9088], ["O", 0.1506, 0.1828, 0.234], ["O", 0.3251, 0.8101, 0.1511], ["Tb", 0.2426, 0.1785, 0.0616], ["O", 0.3228, 0.9064, 0.6865], ["Tb", 0.4927, 0.5516, 0.7562], ["Tb", 0.1507, 0.3598, 0.3644], ["Tb", 0.4772, 0.235, 0.8658], ["O", 0.5347, 0.4853, 0.5744], ["Tb", 0.7236, 0.4149, 0.9608], ["O", 0.5781, 0.6718, 0.3927], ["O", 0.5779, 0.3737, 0.3416], ["O", 0.139, 0.9851, 0.404], ["Tb", 0.4478, 0.9428, 0.0591], ["O", 0.084, 0.9777, 0.6631], ["O", 0.8721, 0.6231, 0.6355], ["Tb", 0.509, 0.2592, 0.1915], ["O", 0.4174, 0.581, 0.2187], ["O", 0.6144, 0.974, 0.7214], ["O", 0.8751, 0.4466, 0.841], ["Tb", 0.1602, 0.7137, 0.0894], ["Tb", 0.7148, 0.7078, 0.2528], ["O", 0.002, 0.7408, 0.2025], ["O", 0.1081, 0.74, 0.6969], ["Tb", 0.436, 0.5002, 0.3965], ["O", 0.5835, 0.5389, 0.9314], ["O", 0.1686, 0.2193, 0.4866], ["Tb", 0.6942, 0.6021, 0.5403], ["O", 0.7815, 0.5052, 0.1304], ["O", 0.3809, 0.9368, 0.4336], ["Tb", 0.2926, 0.1022, 0.3611], ["O", 0.791, 0.8657, 0.3279], ["O", 0.4218, 0.1923, 0.49], ["O", 0.7199, 0.1806, 0.2363], ["Tb", 0.4192, 0.771, 0.319], ["O", 0.3002, 0.5898, 0.9919], ["O", 0.9608, 0.3647, 0.2709], ["O", 0.7631, 0.4008, 0.508], ["O", 0.3379, 0.3505, 0.2803], ["Tb", 0.9377, 0.8299, 0.634], ["O", 0.6461, 0.1143, 0.5265], ["Tb", 0.4759, 0.6584, 0.0475], ["O", 0.8854, 0.2805, 0.0363], ["O", 0.0454, 0.4838, 0.4823], ["O", 0.3538, 0.0639, 0.9415], ["O", 0.1667, 0.245, 0.7659], ["Tb", 0.9642, 0.1816, 0.1961], ["Tb", 0.9836, 0.4555, 0.0901], ["O", 0.6333, 0.2677, 0.7406], ["Tb", 0.4749, 0.0195, 0.5951], ["Tb", 0.5961, 0.3011, 0.5442], ["O", 0.6187, 0.6908, 0.7018], ["Tb", 0.9189, 0.4229, 0.6272], ["O", 0.8549, 0.0866, 0.8692], ["Tb", 0.2097, 0.8611, 0.5266], ["Tb", 0.9825, 0.9043, 0.306], ["O", 0.0846, 0.4884, 0.7258], ["O", 0.8104, 0.5884, 0.3665], ["Tb", 0.0183, 0.1061, 0.541], ["O", 0.2855, 0.4385, 0.5049], ["O", 0.8549, 0.9874, 0.5646], ["O", 0.1294, 0.5275, 0.2202], ["O", 0.9094, 0.0033, 0.1198], ["O", 0.6267, 0.9724, 0.9929], ["O", 0.1374, 0.8359, 0.9469], ["Tb", 0.7542, 0.108, 0.697], ["O", 0.4003, 0.0983, 0.1896], ["O", 0.062, 0.5831, 0.9704], ["O", 0.385, 0.142, 0.7149], ["Tb", 0.9742, 0.9447, 0.9447], ["Tb", 0.9648, 0.6316, 0.8165], ["Tb", 0.2785, 0.7772, 0.8168], ["O", 0.6189, 0.257, 0.0151], ["Tb", 0.6476, 0.8376, 0.8322], ["O", 0.9192, 0.231, 0.6678], ["O", 0.1383, 0.3502, 0.0137], ["Tb", 0.7704, 0.4009, 0.3058]]}, "run_times": ["r²SCAN and HSE06 on the channel's crystal in our DFT code (4 atoms): 11 s on 16 vCPUs (Intel Xeon).", "melt, quench and vibrations of the glass with PET-MAD, 6 runs (95 atoms): 2,027 to 2,539 s each on 4 vCPUs (AMD EPYC).", "r²SCAN relaxation of the glass in our DFT code, 6 runs (95 atoms): 109 to 561 s each on 16 vCPUs (AMD EPYC, Intel Xeon).", "levels of the glass in our DFT code, once with HSE06 and twice with dielectric-dependent PBE0, 6 runs (95 atoms): 208 to 405 s each on 16 vCPUs (AMD EPYC).", "melt and quench of the insulator on the channel with PET-MAD, 10 runs (277 atoms): 827 to 2,164 s each on 16 vCPUs (AMD EPYC, Intel Xeon).", "r²SCAN relaxation of the stack in our DFT code, 10 runs (367 atoms): 367 to 754 s each on 16 vCPUs (AMD EPYC, Intel Xeon)."]}